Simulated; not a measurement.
{"formula": "Ca3Ag4In2", "space_group": "C2/m", "property": "surface energy and work function", "of": {"face": "(2 0 -1)", "termination": "half a plane of Ca, with In at 0.09 Å beneath it as cut"}, "method": {"name": "r²SCAN on a slab", "program": "dft", "known_error": "In our r²SCAN tests, work functions were 0.2 eV too low on average and up to 0.7 (37 faces of 16 crystals), and five elements' mean surface energies within 21% of measurement; compounds' are untested."}, "notes": ["The surface stress is rough: in our test on one face of a metal, it went from 0.8 to 1.9 N/m with the mesh and the thickness.", "The cut leaves half of one plane on each side, and a face that ends in a whole plane can have very different values.", "The cut breaks 15.0 Ca–Ag (3.35 to 3.61 Å), 15.0 Ca–In (3.35 to 3.58 Å), 10.0 Ag–In (2.79 to 2.95 Å) and 2.5 Ca–Ca (3.78 Å) bonds per nm², for the two new faces together.", "The slab is bare and stoichiometric. A learned potential (PET-OMat) chose its cut and starting positions, from which r²SCAN relaxed it, with its middle held. A reconstruction may have been missed, and no other thickness was tried."], "caution": "Some of these results are doubtful; see the notes after them.", "values": {"surface_energy_J_per_m2": 0.94, "work_function_eV": 3.47, "tensile_surface_stress_averaged_over_directions_N_per_m": 0.8, "outer_atoms_move_out_from_slab_middle_A": {"Ca": -0.42}}, "structure": {"cell": {"a": 11.248, "b": 4.789, "c": 9.061, "beta": 115.3}, "sites": [["Ca", "2a", 0, 0, 0], ["Ca", "4i", 0.3558, 0, 0.3098], ["Ag", "4i", 0.0802, 0, 0.4147], ["Ag", "4i", 0.2709, 0, 0.934], ["In", "4i", 0.3488, 0, 0.6802]], "relaxed_in": "r²SCAN", "starting_structure": "a calculated one from the Alexandria database", "slab": {"atoms": 54, "thickness_A": 16.5, "surface_cell": {"a": 4.79, "b": 16.75, "gamma": 90.0}}}, "ground_state": {"method": "r²SCAN", "program": "dft", "energy_above_hull_meV_per_atom": 38, "magnetic_order": "none"}, "notes_on_the_results": {"notes": ["Relaxing forms new Ag–In bonds of 2.82 Å in place of severed ones.", "It moves In atoms by up to 1.8 Å, so the values are of a face that has rearranged, and may no longer end as it was cut.", "Another cut of this face gives 0.79 J/m²."]}, "run_times": {"this_property": ["The learned potential PET-OMat, first guess at the structure, which DFT may not use (9 atoms): 17 s on 4 vCPUs (AMD EPYC).", "The learned potential PET-OMat, screening and relaxations of candidate slabs, 3 runs (at most 112 atoms): from 57 s (1 face) to 4.5 min (15 faces) on 16 vCPUs (AMD EPYC), summing to 6.9 min.", "r²SCAN relaxation in a fixed cell, 4 runs (cell with vacuum): from 38 s (18 atoms, 64 k-points, 4 steps) to 1.8 min (54 atoms, 24 k-points, 8 steps) on 16 vCPUs (AMD EPYC), summing to 3.9 min.", "r²SCAN single point, 8 runs: from 20 s (18 atoms, 144 k-points, cell with vacuum) to 2.4 min (54 atoms, 48 k-points, cell with vacuum) on 16 vCPUs (AMD EPYC), summing to 6.6 min.", "Together these used 4.6 vCPU-hours.", "These runs were for 4 cuts of its faces together."]}}